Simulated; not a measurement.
{"formula": "BaMnO3", "space_group": "P-6m2", "property": "effective masses", "method": {"name": "r²SCAN+U without spin–orbit coupling or phonons, as the bare bands' conductivity masses, averaged over each edge's carriers at 300 K", "program": "The DFT code and BoltzTraP2 26.3.1"}, "notes": ["A carrier's mass is the harmonic mean over directions.", "The distance to the next band is the least at one k-point, among the states within 0.1 eV of the edge.", "The moments are held in their order, which a real crystal may have lost at 300 K. Another order, even of nearly the same energy, can halve or double a heavy mass.", "These masses can depend strongly on the U, and with the same U two codes differed by a quarter in one of our tests. Real carriers in such a crystal may hop as small polarons, which are left out.", "The remaining notes are on the crystal's structure and ground state.", "In our tests on oxides, the gap in r²SCAN with a U missed measured ones by 0.5 eV on average, and was about as often too wide as too narrow.", "r²SCAN+U can choose the wrong magnetic order, or give one to a crystal that really has none."], "caution": "Some of these results are doubtful; see the notes after them.", "values": {"electron_mass_mₑ": 7.0, "electron_masses_by_direction_mₑ": {"in the ab plane": 5.7, "along c": 13}, "electron_density_of_states_mass_mₑ": 9.7, "effective_density_of_conduction_states_at_300_K_per_cm3": 7.5e+20, "conduction_bottom_at": "H", "distance_to_the_next_conduction_band_of_its_spin_eV": 0.0, "hole_mass_mₑ": 4.4, "hole_masses_by_direction_mₑ": {"in the ab plane": 3.5, "along c": 8.8}, "hole_density_of_states_mass_mₑ": 3.3, "effective_density_of_valence_states_at_300_K_per_cm3": 1.5e+20, "valence_top_at": "Γ", "distance_to_the_next_valence_band_of_its_spin_eV": 0.07}, "structure": {"cell": {"a": 5.67, "c": 14.022}, "sites": [["Ba", "1a", 0, 0, 0], ["Ba", "1d", "1/3", "2/3", 0.5], ["Ba", "2g", 0, 0, 0.3341], ["Ba", "2i", "2/3", "1/3", 0.1648], ["Mn", "2h", "1/3", "2/3", 0.0873], ["Mn", "2h", "1/3", "2/3", 0.2642], ["Mn", "2i", "2/3", "1/3", 0.4095], ["O", "3j", 0.4823, 0.5177, 0], ["O", "3k", 0.8111, 0.1889, 0.5], ["O", "6n", 0.1862, 0.8138, 0.1738], ["O", "6n", 0.5004, 0.4996, 0.3355]], "relaxed_in": "r²SCAN+U (U = 1.7 eV on Mn)", "starting_structure": "a calculated one from the Materials Project"}, "ground_state": {"method": "r²SCAN+U", "program": "dft", "energy_above_hull_meV_per_atom": 0, "magnetic_order": "antiferromagnetic"}, "notes_on_the_results": {"notes": ["HSE06 puts the conduction bottom at Γ, so the electrons' masses may differ from these."], "on_the_method": {"known_error": "We have no test on magnets or on bands as narrow as its electrons' and holes', whose masses depend strongly on the functional and the U, and whose real carriers often hop as small polarons."}}, "run_times": {"this_property": ["r²SCAN+U single point with band energies, 4 runs (30 atoms, 147 k-points, spin-polarised): from 57 s (bands at 25 k-points) to 4.8 min (bands at 320 k-points) on 16 vCPUs, summing to 9.0 min.", "BoltzTraP2, band interpolation and Boltzmann transport (30 atoms, 32 bands, 148 irreducible k-points): 10 s on 4 vCPUs (AMD EPYC).", "Together these used 2.4 vCPU-hours."]}}